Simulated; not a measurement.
{"material": "amorphous SiO₂/largely crystalline HfO₂ with an oxide layer of 75% Be and 25% Sc", "family": "dipole layers between amorphous silica and largely crystalline hafnia", "design": {"dopant": "Sc", "codopant": "Be", "share": 75}, "added_cations_1e14_per_cm2": {"Be": 5.44, "Sc": 1.81}, "method": "Learned potentials made this structure. NEP89 quenched the two films, and PET-MAD relaxed them, and then, with every mass set to 25 u, melted the middle of the stack at 5000 K, held it at 3200 K for 4.5 ps, cooled it to 1400 K in 9 ps and then to 100 K, and relaxed it. r²SCAN at 500 eV (PAW, Γ point, dipole correction) then relaxed it for up to 12 steps, towards 0.12 eV/Å. Atoms tagged 0 stayed where the potentials put them, and those tagged 2 moved as one body. The undoped stacks' and crystalline oxides' values were calculated beforehand in the DFT code, with the same PAW files. A threshold shift is the vacuum step of a blank, which is the same stack with a layer of HfO₂, less this stack's.", "check_against_measurements": "This method missed its check: for six elements, differences between mean shifts were 0.32 V off, where 0.25 was allowed and predicting no change gives 0.44. That supports a large change's direction, and not its size. The other quantities are unchecked. No measured shift was compared for Be. Measured with Sc alone, in other stacks: −0.05 V for a whole film of its oxide, with fixed charge taken out (Adachi et al., ECS Transactions 11(4), 157, 2007).", "limits": "There is no silicon channel, gate metal or fixed charge, and the layer was put at the interface by hand. The potentials have no explicit long-range electrostatics. PET-MAD's energies favour large dipoles more than r²SCAN's do, so it probably exaggerates differences between layers. The slab's free faces can set its gap. The melt's height is fixed by an assumed volume for each oxide, which the added thickness mostly repeats.", "note": "This is one small glass. Its step scatters from glass to glass by 0.6 to 1.2 V, depending on the layer, so only the mean of many is a prediction. A state's shares are as the DFT code divides it among the atoms, and another division would give other shares.", "zero_of_the_shifts": "The blank only adds HfO₂ to HfO₂, which should shift nothing, yet its vacuum step lies 0.26 ± 0.05 V from that of the stack with no layer, for an unknown cause. So the zero of these shifts is unsure by about that much, and those from the blank were mostly more negative than the measured ones.", "threshold_shift_of_all_cells_V": {"mean": 0.051, "standard_error": 0.065, "cells": 128, "mean_from_the_stack_with_no_layer": 0.316}, "r2SCAN": {"vacuum_step_hafnia_less_silica_eV": -0.846, "slab_gap_eV": 4.103, "highest_filled_state_shares": {"O": 0.94, "Si": 0.01, "Hf": 0.03, "Be": 0.02, "Sc": 0.0}, "lowest_empty_state_shares": {"O": 0.39, "Si": 0.0, "Hf": 0.61, "Be": 0.0, "Sc": 0.0}, "threshold_shift_V": -1.082, "largest_force_left_eV_per_angstrom": 0.33, "dopants": {"Be": {"effective_coordination_number": 2.94, "oxygen_bond_angstrom": 1.55, "share_of_its_oxygens_on_Si": 0.5, "share_of_its_oxygens_on_Hf": 0.72}, "Sc": {"effective_coordination_number": 4.95, "oxygen_bond_angstrom": 2.089, "share_of_its_oxygens_on_Si": 0.64, "share_of_its_oxygens_on_Hf": 0.36}}, "Si_O_Si_bridges": 40, "oxygens_on_one_Si": 16, "O_O_bonds": 0}, "structure_from_the_learned_potentials": {"cell_angstrom": [10.5, 10.5, 27.0], "elements": "O O O O Si O O Si Si Si O O Si O O O O Si Si O O O O O Si Si O Si O O O O O Si Si Si O Si Si Si Si O O O O O O Si O O O O O O O O O O Si Si Si O O Si O O Si O O O Si O O O O O Hf O O Hf O O O O Hf O O O O O O O Hf O Hf O Hf O O Hf O O Hf Hf Hf Hf O Hf Hf O O Hf O O Hf O O O O O O Hf Hf O Hf O O O O O Hf Hf Hf O O Hf O Hf O O Hf O O O Be Sc O O Be O O Be O O Be O O Be O Sc Be", "tags": "10110100000110001001000101100101011111111000110110010101111011101001000121111222212212211111221112221112111221121212212121112112121222221221122211111111111111111", "positions_angstrom": [[3.51, 7.351, 10.807], [8.428, 9.501, 7.211], [1.209, 2.517, 9.451], [1.698, 9.013, 9.853], [6.46, 1.243, 5.735], [7.211, 7.967, 14.079], [7.334, 5.438, 5.452], [0.918, 10.482, 6.249], [5.293, 10.36, 7.98], [8.407, 6.592, 5.91], [3.147, 2.494, 5.818], [9.842, 5.209, 12.479], [6.909, 7.908, 12.496], [2.041, 4.934, 5.788], [6.105, 4.55, 7.702], [6.341, 0.931, 7.327], [5.239, 0.166, 9.568], [0.314, 2.493, 8.062], [7.405, 8.448, 7.907], [3.823, 9.942, 12.065], [0.814, 1.424, 6.972], [8.409, 8.034, 5.08], [5.873, 8.886, 7.518], [4.872, 5.321, 9.895], [0.693, 5.272, 6.656], [5.909, 1.485, 10.267], [5.567, 1.388, 11.882], [3.574, 0.929, 5.863], [9.287, 2.164, 8.455], [5.26, 2.775, 9.539], [3.861, 0.274, 7.339], [3.408, 2.248, 13.157], [2.281, 0.068, 5.351], [0.364, 9.276, 8.961], [2.002, 7.846, 10.937], [3.031, 5.705, 13.842], [3.813, 5.289, 12.45], [0.199, 6.432, 9.2], [9.047, 1.303, 9.811], [8.266, 5.39, 12.267], [2.332, 10.233, 12.459], [7.872, 6.982, 7.402], [10.147, 10.115, 5.3], [5.003, 0.852, 5.065], [8.166, 7.03, 11.796], [10.035, 7.903, 9.034], [0.218, 3.897, 7.321], [4.983, 2.007, 13.375], [1.58, 0.854, 11.545], [9.927, 5.966, 5.885], [1.153, 6.205, 7.884], [5.74, 6.856, 12.002], [7.592, 0.254, 5.074], [1.941, 10.416, 14.005], [3.555, 4.084, 7.829], [7.483, 1.284, 10.092], [3.492, 7.144, 14.511], [5.778, 3.268, 13.936], [0.878, 2.228, 11.05], [6.264, 4.364, 6.07], [4.503, 6.165, 11.278], [9.89, 10.424, 9.54], [9.489, 5.429, 9.344], [4.898, 4.13, 8.742], [9.764, 1.997, 11.09], [6.743, 2.852, 5.62], [3.355, 4.049, 6.203], [1.245, 3.415, 12.111], [0.94, 9.397, 7.453], [4.732, 4.597, 5.514], [8.635, 9.6, 5.602], [7.333, 8.146, 9.464], [4.594, 9.352, 20.12], [8.628, 2.381, 16.239], [9.012, 5.524, 16.419], [3.09, 4.379, 14.804], [1.815, 2.65, 14.266], [7.363, 0.606, 21.879], [2.065, 9.35, 19.914], [0.823, 2.353, 21.502], [7.363, 7.608, 21.891], [6.103, 5.088, 15.782], [7.363, 4.101, 21.886], [4.92, 4.106, 21.928], [4.267, 0.537, 16.226], [4.92, 7.6, 21.931], [4.598, 2.355, 20.115], [9.907, 7.918, 14.304], [8.175, 0.552, 18.131], [0.52, 0.789, 17.922], [3.307, 3.79, 18.24], [8.323, 9.432, 16.027], [6.068, 2.353, 21.508], [9.842, 9.352, 20.122], [4.543, 4.021, 16.556], [7.482, 4.711, 11.058], [7.25, 2.493, 17.796], [4.921, 0.605, 21.931], [7.314, 5.861, 19.93], [6.067, 9.352, 21.512], [3.679, 5.847, 16.901], [3.29, 7.851, 18.208], [9.665, 0.446, 16.46], [0.818, 5.853, 21.504], [1.84, 2.402, 17.887], [1.737, 9.354, 17.843], [0.766, 7.677, 18.277], [3.48, 7.603, 20.399], [6.062, 5.854, 21.512], [0.208, 3.904, 14.809], [1.497, 5.917, 13.322], [8.727, 7.604, 20.413], [0.107, 1.508, 14.998], [7.313, 9.354, 19.926], [7.34, 5.77, 17.595], [4.597, 5.855, 20.112], [10.175, 4.107, 21.933], [1.199, 6.678, 15.848], [2.116, 7.606, 21.878], [5.497, 2.064, 16.85], [9.843, 5.856, 20.118], [1.754, 6.086, 17.717], [7.264, 9.088, 17.742], [3.152, 0.636, 18.177], [3.483, 4.104, 20.396], [6.144, 7.348, 17.256], [8.599, 4.042, 18.322], [2.07, 2.355, 19.914], [8.375, 7.534, 18.324], [2.116, 4.1, 21.871], [4.338, 7.683, 16.438], [3.485, 0.603, 20.397], [8.731, 4.105, 20.411], [10.176, 0.604, 21.931], [9.846, 2.357, 20.119], [0.822, 9.35, 21.503], [0.716, 4.201, 17.646], [8.733, 0.604, 20.408], [2.116, 0.601, 21.867], [0.502, 9.448, 16.172], [1.342, 8.4, 14.66], [2.067, 5.859, 19.918], [10.174, 7.601, 21.935], [7.318, 2.359, 19.924], [6.559, 4.512, 14.415], [10.036, 5.826, 14.617], [1.635, 8.632, 12.349], [1.1, 6.506, 10.59], [8.482, 8.441, 14.756], [5.061, 0.746, 14.41], [3.009, 9.253, 16.104], [9.754, 2.782, 15.219], [6.077, 4.187, 18.048], [2.798, 2.191, 16.049], [9.723, 4.498, 17.341], [6.544, 9.367, 11.989], [7.813, 5.123, 13.794], [0.8, 4.962, 12.258], [5.457, 9.651, 16.963], [7.713, 6.193, 9.718], [5.291, 10.151, 12.054]]}, "structure_after_r2SCAN": {"cell_angstrom": [10.5, 10.5, 27.0], "elements": "O O O O Si O O Si Si Si O O Si O O O O Si Si O O O O O Si Si O Si O O O O O Si Si Si O Si Si Si Si O O O O O O Si O O O O O O O O O O Si Si Si O O Si O O Si O O O Si O O O O O Hf O O Hf O O O O Hf O O O O O O O Hf O Hf O Hf O O Hf O O Hf Hf Hf Hf O Hf Hf O O Hf O O Hf O O O O O O Hf Hf O Hf O O O O O Hf Hf Hf O O Hf O Hf O O Hf O O O Be Sc O O Be O O Be O O Be O O Be O Sc Be", "tags": "10110100000110001001000101100101011111111000110110010101111011101001000121111222212212211111221112221112111221121212212121112112121222221221122211111111111111111", "positions_angstrom": [[3.411, 7.266, 10.748], [8.428, 9.501, 7.211], [1.231, 2.37, 9.432], [1.622, 9.041, 9.913], [6.46, 1.243, 5.735], [7.141, 7.481, 14.048], [7.334, 5.438, 5.452], [0.918, 10.482, 6.249], [5.293, 10.36, 7.98], [8.407, 6.592, 5.91], [3.147, 2.494, 5.818], [9.718, 4.904, 12.25], [6.855, 7.702, 12.479], [2.041, 4.934, 5.788], [6.105, 4.55, 7.702], [6.341, 0.931, 7.327], [5.215, 0.16, 9.557], [0.314, 2.493, 8.062], [7.405, 8.448, 7.907], [3.946, 9.885, 11.902], [0.814, 1.424, 6.972], [8.409, 8.034, 5.08], [5.873, 8.886, 7.518], [4.901, 5.388, 9.772], [0.693, 5.272, 6.656], [5.912, 1.464, 10.234], [5.798, 1.552, 11.843], [3.574, 0.929, 5.863], [9.287, 2.164, 8.455], [5.234, 2.762, 9.51], [3.861, 0.274, 7.339], [3.514, 2.104, 12.899], [2.281, 0.068, 5.351], [0.338, 9.272, 8.94], [1.942, 7.835, 10.936], [2.948, 5.314, 13.537], [3.774, 5.01, 12.16], [0.132, 6.449, 9.155], [9.026, 1.272, 9.776], [8.144, 5.147, 12.066], [2.533, 10.169, 12.523], [7.872, 6.982, 7.402], [10.147, 10.115, 5.3], [5.003, 0.852, 5.065], [8.044, 6.803, 11.683], [9.995, 7.915, 8.949], [0.218, 3.897, 7.321], [5.045, 1.899, 13.251], [1.518, 0.794, 11.805], [9.927, 5.966, 5.885], [1.153, 6.205, 7.884], [5.611, 6.772, 11.973], [7.592, 0.254, 5.074], [2.49, 10.541, 14.092], [3.555, 4.084, 7.829], [7.47, 1.208, 9.976], [3.438, 6.685, 14.26], [5.591, 3.097, 14.214], [0.879, 2.103, 11.019], [6.264, 4.364, 6.07], [4.434, 6.098, 11.169], [9.863, 10.404, 9.508], [9.429, 5.437, 9.257], [4.898, 4.13, 8.742], [9.764, 1.911, 11.076], [6.743, 2.852, 5.62], [3.355, 4.049, 6.203], [1.314, 3.338, 11.955], [0.94, 9.397, 7.453], [4.732, 4.597, 5.514], [8.635, 9.6, 5.602], [7.312, 8.102, 9.456], [4.52, 8.815, 19.785], [8.574, 1.86, 15.905], [8.852, 4.981, 16.146], [2.907, 4.012, 14.479], [1.821, 2.227, 13.961], [7.289, 0.068, 21.544], [1.992, 8.813, 19.578], [0.749, 1.815, 21.167], [7.289, 7.071, 21.556], [5.815, 5.219, 15.556], [7.289, 3.564, 21.55], [4.846, 3.569, 21.593], [4.113, -0.026, 15.768], [4.846, 7.063, 21.596], [4.525, 1.817, 19.78], [9.827, 7.355, 14.077], [8.11, 0.041, 17.839], [0.479, 0.267, 17.625], [3.251, 3.258, 17.955], [8.33, 8.935, 15.8], [5.994, 1.816, 21.173], [9.768, 8.814, 19.787], [4.417, 3.554, 16.212], [7.36, 4.537, 10.824], [7.152, 1.917, 17.42], [4.847, 0.067, 21.596], [7.24, 5.324, 19.595], [5.993, 8.815, 21.176], [3.496, 5.295, 16.638], [3.211, 7.296, 17.915], [9.653, -0.059, 16.163], [0.744, 5.316, 21.169], [1.798, 1.885, 17.554], [1.708, 8.805, 17.508], [0.682, 7.16, 17.929], [3.406, 7.065, 20.064], [5.989, 5.316, 21.176], [0.088, 3.396, 14.46], [1.439, 5.76, 13.055], [8.653, 7.067, 20.078], [0.102, 0.982, 14.716], [7.239, 8.817, 19.591], [7.224, 5.336, 17.366], [4.523, 5.317, 19.776], [10.102, 3.569, 21.598], [1.037, 6.032, 15.578], [2.042, 7.068, 21.542], [5.404, 1.396, 16.571], [9.769, 5.319, 19.783], [1.645, 5.532, 17.472], [7.151, 8.61, 17.444], [3.098, 0.075, 17.748], [3.409, 3.566, 20.061], [5.95, 6.912, 17.469], [8.472, 3.513, 18.017], [1.996, 1.818, 19.578], [8.334, 7.061, 17.961], [2.043, 3.562, 21.536], [4.402, 7.056, 16.183], [3.411, 0.066, 20.062], [8.657, 3.567, 20.076], [10.102, 0.067, 21.596], [9.772, 1.819, 19.784], [0.748, 8.813, 21.168], [0.592, 3.637, 17.335], [8.66, 0.066, 20.073], [2.042, 0.063, 21.532], [0.506, 8.949, 15.808], [1.306, 7.654, 14.478], [1.993, 5.322, 19.583], [10.1, 7.064, 21.6], [7.245, 1.821, 19.589], [6.386, 4.464, 14.332], [9.842, 5.283, 14.416], [1.74, 8.603, 12.423], [0.973, 6.555, 10.572], [8.474, 7.925, 14.605], [5.244, 0.424, 13.988], [2.947, 8.588, 15.778], [9.698, 2.225, 14.863], [6.019, 3.65, 17.509], [2.85, 1.901, 15.779], [9.585, 3.916, 17.03], [6.582, 9.241, 12.2], [7.662, 4.771, 13.563], [0.697, 4.789, 12.078], [5.416, 9.058, 16.352], [7.593, 6.108, 9.574], [5.356, 10.036, 12.552]]}, "run_times": ["melt and quench of 2 cells with the learned potential PET-MAD, 64 runs (161 atoms): 1,920 to 4,810 s each on 4 vCPUs (AMD EPYC, Intel Xeon).", "r²SCAN relaxation, 128 runs (161 atoms): 111 to 1,269 s each on 16 vCPUs (AMD EPYC, Intel Xeon).", "HSE06 single point, 4 runs (161 atoms): 605 to 812 s each on 16 vCPUs (AMD EPYC, Intel Xeon)."]}